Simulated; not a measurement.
{"formula": "SrSi2", "space_group": "P4_332", "property": "phonon spectrum", "method": {"name": "harmonic phonons by finite displacements in r²SCAN", "program": "The DFT code for the forces and phonopy 4.13 for the interpolation, with our own scripts for the force constants and sums", "known_error": "In our tests on crystals that r²SCAN makes metals without moments, the entropy at 298 K was typically 2% from the measured one and at worst 13% too low (13 crystals), the highest optical frequency at Γ, without any longitudinal shift, typically 4% and at worst 14% (14), and the zone's boundary wasn't tested."}, "notes": ["The force constants are from frozen waves at 4 distinct wavevectors, on a superlattice that is at least 13 Å across.", "The electrons are smeared by 0.15 eV, which weakens any anomaly that comes from the Fermi surface.", "The sums over the modes are given whether or not the crystal survives to each temperature, and leave out anharmonicity, thermal expansion and the electrons' part.", "The k-points can move a metal's low modes far: in our tests a denser mesh raised one by half in one metal, and made a large imaginary one real in another.", "An instability that the Fermi surface causes between the calculated wavevectors could be missed, as could a weak one to a uniform strain.", "The Debye temperature is that of a Debye spectrum with the same mean frequency, and can lie far from the usual one, which rests on the sound waves.", "The dispersion's lines are in the reciprocal axes of the conventional cell, and run from Γ up to the wave that doubles the primitive cell. A point with * is interpolated, which is least sure for the lowest branches, and can make a real mode imaginary."], "caution": "Some of these results are doubtful; see the notes after them.", "structure": {"cell": {"a": 6.544}, "sites": [["Sr", "4a", 0.125, 0.125, 0.125], ["Si", "8c", 0.4218, 0.4218, 0.4218]], "relaxed_in": "r²SCAN", "starting_structure": "a measured one from the Crystallography Open Database"}, "values": {"has_imaginary_modes": false, "highest_frequency_cm-1": 414, "optical_frequencies_at_gamma_cm-1": [65, 99, 99, 99, 102, 102, 123, 123, 123, 135, 135, 135, 172, 172, 179, 204, 209, 209, 209, 231, 231, 231, 274, 274, 274, 370, 370, 370, 402, 402, 408, 408, 408], "frequencies_at_zone_boundary_cm-1": {"X": [67, 67, 73, 73, 96, 96, 100, 100, 110, 110, 114, 114, 149, 149, 155, 155, 157, 157, 206, 206, 214, 214, 230, 230, 240, 240, 314, 314, 340, 340, 398, 398, 404, 404, 410, 410], "M": [68, 68, 73, 73, 96, 96, 98, 98, 114, 114, 121, 121, 123, 123, 142, 142, 206, 206, 216, 216, 219, 219, 223, 223, 238, 238, 293, 293, 353, 353, 391, 391, 407, 407, 414, 414], "R": [76, 76, 76, 76, 94, 94, 94, 94, 119, 119, 119, 119, 155, 155, 155, 155, 189, 189, 189, 189, 230, 230, 230, 230, 266, 266, 266, 266, 375, 375, 375, 375, 407, 407, 407, 407]}, "dispersion_cm-1": {"(ζ, 0, 0)": {"ζ = 0": [0, 0, 0, 65, 99, 99, 99, 102, 102, 123, 123, 123, 135, 135, 135, 172, 172, 179, 204, 209, 209, 209, 231, 231, 231, 274, 274, 274, 370, 370, 370, 402, 402, 408, 408, 408], "ζ = 1/4*": [43, 45, 59, 67, 92, 92, 104, 105, 107, 117, 117, 119, 135, 141, 142, 165, 168, 184, 187, 201, 223, 225, 225, 230, 231, 249, 286, 309, 344, 361, 387, 402, 404, 406, 407, 410], "ζ = 1/2": [67, 67, 73, 73, 96, 96, 100, 100, 110, 110, 114, 114, 149, 149, 155, 155, 157, 157, 206, 206, 214, 214, 230, 230, 240, 240, 314, 314, 340, 340, 398, 398, 404, 404, 410, 410]}, "(ζ, ζ, 0)": {"ζ = 0": [0, 0, 0, 65, 99, 99, 99, 102, 102, 123, 123, 123, 135, 135, 135, 172, 172, 179, 204, 209, 209, 209, 231, 231, 231, 274, 274, 274, 370, 370, 370, 402, 402, 408, 408, 408], "ζ = 1/4*": [38, 58, 70, 82, 83, 99, 102, 107, 108, 114, 114, 118, 134, 140, 153, 153, 162, 195, 198, 203, 221, 224, 226, 227, 235, 246, 285, 325, 329, 361, 387, 401, 404, 406, 409, 412], "ζ = 1/2": [68, 68, 73, 73, 96, 96, 98, 98, 114, 114, 121, 121, 123, 123, 142, 142, 206, 206, 216, 216, 219, 219, 223, 223, 238, 238, 293, 293, 353, 353, 391, 391, 407, 407, 414, 414]}, "(ζ, ζ, ζ)": {"ζ = 0": [0, 0, 0, 65, 99, 99, 99, 102, 102, 123, 123, 123, 135, 135, 135, 172, 172, 179, 204, 209, 209, 209, 231, 231, 231, 274, 274, 274, 370, 370, 370, 402, 402, 408, 408, 408], "ζ = 1/4*": [55, 56, 71, 80, 90, 99, 102, 107, 109, 110, 114, 116, 135, 141, 147, 159, 168, 199, 201, 204, 217, 225, 226, 235, 235, 246, 282, 316, 337, 364, 385, 398, 404, 407, 409, 412], "ζ = 1/2": [76, 76, 76, 76, 94, 94, 94, 94, 119, 119, 119, 119, 155, 155, 155, 155, 189, 189, 189, 189, 230, 230, 230, 230, 266, 266, 266, 266, 375, 375, 375, 375, 407, 407, 407, 407]}}, "density_of_states": {"bin_width_cm-1": 25, "percent_of_modes": [0, 1, 7, 9, 16, 7, 5, 5, 10, 11, 1, 3, 2, 2, 3, 5, 12]}, "mean_frequency_cm-1": 210, "mean_frequency_by_element_cm-1": {"Sr": 103, "Si": 264}, "debye_temperature_of_the_mean_frequency_K": 403, "widest_gap_cm-1": 0, "zero_point_energy_meV_per_atom": 39.1, "vibrational_free_energy_meV_per_atom": {"50 K": 39, "100 K": 35, "200 K": 19, "298 K": -7, "600 K": -130, "1000 K": -350}, "vibrational_entropy_J_per_K_mol_atoms": {"50 K": 2.9, "100 K": 9.6, "200 K": 21.4, "298 K": 30.0, "600 K": 46.5, "1000 K": 59.0}, "isochoric_heat_capacity_J_per_K_mol_atoms": {"50 K": 6.2, "100 K": 13.4, "200 K": 20.2, "298 K": 22.5, "600 K": 24.3, "1000 K": 24.7}, "isochoric_specific_heat_at_298_K_J_per_g_K": 0.469, "mean_on_site_force_constant_N_per_m": {"Sr": 61, "Si": 132}, "rms_displacement_along_one_axis_at_298_K_Å": {"Sr": 0.107, "Si": 0.092}, "rms_displacement_along_one_axis_at_0_K_Å": {"Sr": 0.046, "Si": 0.053}}, "measured": ["Measured: Debye temperature 380 K (polycrystal, from elastic constants, quoted from Hashimoto et al.)."], "ground_state": {"method": "r²SCAN", "program": "dft", "energy_above_hull_meV_per_atom": 0, "magnetic_order": "none"}, "notes_on_the_results": {"notes": ["The zone's boundary is listed only where a wave doubles the cell. The softest mode there has 94% of its kinetic energy on Sr. Sr moves furthest.", "The spectrum has no gap wider than 6 cm⁻¹.", "It's calculated as a metal, without LO–TO splitting, so if the real crystal has a gap, the top of each band of modes may be too low.", "The remaining notes are on the crystal's structure and ground state.", "The ground state's bands, in r²SCAN, touch or overlap only slightly, and that functional can close a real gap."]}, "run_times": {"this_property": ["r²SCAN single point (12 atoms, 432 k-points): 19 s on 4 vCPUs (AMD EPYC).", "r²SCAN single point, 16 runs: from 20 s (12 atoms, 432 k-points) to 81 s (24 atoms, 6×6×6 k-mesh) on 16 vCPUs (AMD EPYC), summing to 13 min.", "phonopy, phonon spectrum and thermal properties from given force constants (12 atoms): 2 s on 4 vCPUs (AMD EPYC).", "phonopy, phonon density of states from given force constants (12 atoms): 2 s on 4 vCPUs (AMD EPYC).", "phonopy, phonon dispersion from given force constants (12 atoms): 2 s on 4 vCPUs (AMD EPYC).", "Together these used 3.4 vCPU-hours."]}}